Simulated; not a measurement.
{"formula": "La2Pd4Zn3Al", "space_group": "P-4m2", "property": "optical response and colour of a metal", "method": {"name": "r²SCAN", "program": "dft", "known_error": "In our tests on 21 metals, its reflectance near 633 nm missed the measured one by 4 percentage points in the median, but by 19 to 28 in copper, TiN and AuAl₂, and in an earlier test by 38 in VN."}, "notes": ["The spectrum is that of independent particles, without local fields or spin–orbit coupling. The free electrons' damping isn't calculated, but taken as 0.1 eV. The transitions between bands are smeared by 0.1 eV, and their lifetimes, which would smooth peaks and dips, are left out.", "A reflectance is a flat surface's at normal incidence, and the colour is that of its mirror reflection in daylight. They and ε are means over polarisations. The film is free-standing and has that mean ε, and the sunlight is AM1.5G. The sphere is far smaller than the wavelength, and a value for a range is a mean over photon energy.", "r²SCAN misplaces the f levels of La, so the transitions from or to them are unreliable.", "The lowest plasmon is taken as the first energy at which ε₁ rises through zero with an ε₂ under 2, or under 5 if that zero is sharp. The strongest peak of energy loss can lie far higher. Over 8 eV ε₁ often grazes zero, so the plasmon can be many eV wide, and another zero could have counted. Its energy hasn't been tested against measurement."], "structure": {"cell": {"a": 4.301, "c": 10.472}, "sites": [["La", "2g", 0, 0.5, 0.2446], ["Pd", "1a", 0, 0, 0], ["Pd", "1b", 0.5, 0.5, 0], ["Pd", "2g", 0, 0.5, 0.6299], ["Zn", "1c", 0.5, 0.5, 0.5], ["Zn", "2g", 0, 0.5, 0.872], ["Al", "1d", 0, 0, 0.5]], "relaxed_in": "r²SCAN", "starting_structure": "a calculated one from the Alexandria database"}, "values": {"unscreened_plasma_energy_of_free_electrons_eV": 4.17, "least_unscreened_plasma_energy_over_polarisations_eV": 3.19, "polarisation_of_plasmon_and_onset": "across c", "lowest_plasmon_eV": 11.31, "interband_onset_eV": null, "reflectance_percent": {"450 nm": 49, "550 nm": 59, "633 nm": 60, "650 nm": 60}, "permittivity_at_633_nm": {"ε1": -6.4, "ε2": 13}, "interband_ε2": {"0.5 eV": 105, "0.75 eV": 57, "1 eV": 38, "1.25 eV": 23, "1.5 eV": 19, "2 eV": 13, "3 eV": 7.5, "5 eV": 4.5}, "plasmonic_quality_−ε1/ε2_at_633_nm": 0.48, "colour_CIELAB": {"L*": 81, "a*": -1, "b*": 9, "C*": 9}, "sunlight_absorbed_by_an_opaque_piece_percent": 34, "daylight_through_a_10_nm_film_percent": 33, "width_of_hyperbolic_range_eV": 0.0, "absorption_of_a_small_sphere_in_water_um2_per_um3": {"400 to 700 nm": 26, "700 to 1350 nm": 4.9}, "mean_interband_ε2_from_800_to_2500_nm": 43}, "ground_state": {"method": "r²SCAN", "program": "dft", "energy_above_hull_meV_per_atom": 37, "magnetic_order": "none"}, "notes_on_the_results": {"notes": ["The free electrons' plasma energy is 4.17 eV (4.6 across c and 3.2 along c). The plasmon is given for light polarised across c, where the crystal conducts best. That polarisation's ε₁ first rises through zero at 7.25 eV, but with an ε₂ of 2.8 that is too damped to count as a plasmon. With such a loss a zero counts only if its width is under a fifth of its energy, and this one's width is 2.06 eV. The lowest zero that is sharp, or has little loss, is the plasmon at 11.31 eV.", "Up to 8 eV, the mean ε₂ of the transitions between bands has a local peak of 9.5 at 3.6 eV. For light polarised across c, the ε₂ of the transitions between bands is already over 1 at 0.3 eV, the lowest energy that is looked at, so no onset is given. A clear window, in which it stays under 1 just above the plasmon, is looked for only where the plasmon lies under 5 eV.", "At 633 nm, depending on the polarisation, it reflects 57% across c and 65% along c, a contrast of 8 points.", "The absorption of a small sphere of it in water has no strong, clear peak between 0.5 and 5 eV, but rises to 106 μm² per μm³ by 5 eV. The sphere's plasmon needs ε₁ near −3.5 and a small ε₂.", "From 2.82 eV to 3.62 eV, ε₁ is negative for one polarisation and positive for another, and that is the widest of several such stretches. But to count as hyperbolic it has to be larger in size than ε₂ in both, and no such range is 0.05 eV wide. Within that stretch it comes nearest at 3.12 eV, where ε is −2.5 + 7.6i across c and 2.4 + 7.3i along c."]}, "run_times": {"this_property": ["r²SCAN single point with independent-particle optics (10 atoms, 294 k-points, 147-point k-mesh for the optics, 170 bands, k·p interpolation between the k-points): 1.9 min on 4 vCPUs (AMD EPYC)."]}}